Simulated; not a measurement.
{"formula": "Ag2Al2Te3Se", "space_group": "C2", "property": "Seebeck coefficient against doping and temperature", "of": {"carriers": "holes"}, "method": {"name": "Boltzmann equation at a constant relaxation time, on HSE06's bands with spin–orbit coupling, as our own script fitted them to its levels and r²SCAN's", "program": "The DFT code and BoltzTraP2 26.3.1"}, "notes": ["BoltzTraP2 interpolated the bands from 239 k-points that symmetry leaves distinct, and misses further points near the edges by about 1 meV.", "Each mass is that of one parabolic band with as many holes and the same conductivity or Seebeck coefficient.", "The values without an axis are for grains of all orientations side by side. In so low a symmetry the axes are the conductivity's principal ones, which are found anew at each doping and temperature.", "While one sign of carrier conducts, the coefficient depends on how the relaxation time changes with energy, and not on its length. The second set of values has scattering in proportion to the density of states, which in doped crystals missed measurements by more, nearly always falling short, and sometimes had the wrong sign.", "Doping only moves the Fermi level in the static crystal's bands, which is crude at 10²¹ per cm³. Phonon drag and polarons are left out, and whether the crystal can be so doped or so heated isn't calculated.", "The remaining notes are on the crystal's structure and ground state.", "r²SCAN+rVV10 puts Cu's and Ag's filled d levels too high, so such a compound's gap is typically 0.6 to 1.1 eV too narrow, and can close.", "With spin–orbit coupling a gap in r²SCAN+rVV10 is usually too narrow, so it needn't be nearer the real one than the gap without."], "caution": "Some of these results are doubtful; see the notes after them.", "values": {"net_doping_per_cm3": [1e+18, 1e+19, 1e+20, 1e+21], "seebeck_coefficient_microvolt_per_K": {"300 K": [410, 226, 109, 52], "600 K": [565, 372, 208, 94], "900 K": [658, 461, 276, 123]}, "seebeck_coefficient_with_scattering_by_density_of_states_microvolt_per_K": {"300 K": [324, 140, 26, 7], "600 K": [442, 248, 87, 12], "900 K": [526, 330, 148, 29]}, "seebeck_coefficient_by_axis_microvolt_per_K": {"best conducting": {"300 K": [394, 210, 91, 61], "600 K": [536, 343, 181, 109], "900 K": [629, 433, 250, 139]}, "second": {"300 K": [432, 246, 118, 44], "600 K": [581, 386, 215, 80], "900 K": [665, 467, 279, 109]}, "third": {"300 K": [428, 245, 133, 51], "600 K": [602, 408, 240, 92], "900 K": [690, 493, 304, 120]}}, "conductivity_over_relaxation_time_1e18_per_ohm_m_s": {"300 K": [0.054, 0.51, 3.9, 28], "600 K": [0.039, 0.39, 3.5, 25], "900 K": [0.03, 0.3, 2.9, 22]}, "conductivity_over_relaxation_time_by_axis_1e18_per_ohm_m_s": {"best conducting": {"300 K": [0.091, 0.83, 5.4, 30], "600 K": [0.055, 0.54, 4.3, 27], "900 K": [0.037, 0.37, 3.3, 23]}, "second": {"300 K": [0.04, 0.39, 3.5, 28], "600 K": [0.034, 0.34, 3.2, 25], "900 K": [0.028, 0.28, 2.6, 21]}, "third": {"300 K": [0.032, 0.31, 2.8, 27], "600 K": [0.029, 0.29, 2.8, 24], "900 K": [0.027, 0.27, 2.6, 20]}}, "fermi_level_below_the_valence_band_top_eV": {"300 K": [-0.06, 0.01, 0.11, 0.3], "600 K": [-0.19, -0.07, 0.07, 0.27], "900 K": [-0.37, -0.19, 0.0, 0.24]}, "conductivity_mass_in_electron_masses": {"300 K": [0.52, 0.55, 0.73, 1.0], "600 K": [0.71, 0.73, 0.82, 1.1], "900 K": [0.92, 0.93, 0.99, 1.3]}, "seebeck_mass_in_electron_masses": {"300 K": [0.52, 0.56, 0.86, 1.8], "600 K": [0.87, 0.9, 1.1, 1.7], "900 K": [1.2, 1.2, 1.3, 1.6]}, "highest_power_factor_over_relaxation_time_1e10_W_per_m_K2_s": {"300 K": 7.9, "600 K": 23, "900 K": 34}, "doping_at_that_power_factor_per_cm3": {"300 K": 7e+20, "600 K": 7e+20, "900 K": 7e+20}, "seebeck_coefficient_at_that_power_factor_microvolt_per_K": {"300 K": 63, "600 K": 112, "900 K": 150}, "with_a_coefficient_of_at_least_100_microvolt_per_K": {"highest_power_factor_over_relaxation_time_1e10_W_per_m_K2_s": {"300 K": 5.1}, "doping_at_that_power_factor_per_cm3": {"300 K": 1e+20}, "seebeck_coefficient_at_that_power_factor_microvolt_per_K": {"300 K": 101}}, "gap_of_these_bands_eV": 1.93}, "structure": {"cell": {"a": 13.175, "b": 6.289, "c": 6.218, "beta": 117.11}, "sites": [["Ag", "4c", 0.1188, 0, 0.8582], ["Al", "4c", 0.1205, 0.4774, 0.3822], ["Te", "2a", 0, 0.7102, 0], ["Te", "4c", 0.25, 0.7346, 0.7307], ["Se", "2b", 0, 0.27, 0.5]], "relaxed_in": "r²SCAN+rVV10", "starting_structure": "a calculated one from the Open Quantum Materials Database"}, "ground_state": {"method": "r²SCAN+rVV10", "program": "dft", "energy_above_hull_meV_per_atom": 15, "magnetic_order": "none"}, "notes_on_the_results": {"notes": ["The bands are r²SCAN's, corrected by a fit to HSE06's own levels at 41 k-points. Near the edges the fit misses a point that is left out of it by about 3 meV, on average.", "The bands have a gap of 1.93 eV, against a gap of 1.54 eV in r²SCAN with spin–orbit coupling.", "Within 0.3 eV of their top, the valence bands have maxima at Γ (one valley) and at Γ (one valley, 0.17 eV lower).", "The highest power factor is sought among the dopings of 10¹⁷ to 10²¹ per cm³ that give the coefficient the carriers' own sign, and leave the Fermi level within 0.5 eV of the gap. At 300 K its coefficient is under 100 μV/K in size, so the carriers' own conduction of heat would leave a poor thermoelectric."], "on_the_method": {"known_error": "In our only tests with gaps over 1 eV in r²SCAN, on three oxides and TiCoSb, whose gaps reach 2.2 eV, it fell short of all 14 measured coefficients, typically by a third."}}, "run_times": {"this_property": ["r²SCAN single point, 2 runs (8 atoms): 12 s (48 k-points) and 15 s (180 k-points) on 4 vCPUs (AMD EPYC).", "r²SCAN single point with band energies, 2 runs (8 atoms, 48 k-points): 7 s (bands at 5 k-points) and 16 s (bands at 93 k-points) on 4 vCPUs (AMD EPYC).", "r²SCAN+SOC single point with band energies, 6 runs (8 atoms, 48 k-points): from 14 s (bands at 7 k-points) to 50 s (bands at 130 k-points) on 16 vCPUs (AMD EPYC), summing to 2.8 min.", "Gaussian-process model of a hybrid's correction to the bands, 3 runs: 1 s each on 4 vCPUs (Intel Xeon), summing to 3 s.", "HSE06+SOC single point with band energies, 2 runs (8 atoms, 16 k-points, light settings): 3.5 min (bands at 19 k-points) and 5.5 min (bands at 15 k-points) on 16 vCPUs (AMD EPYC).", "BoltzTraP2, band interpolation and Boltzmann transport (8 atoms, 16 bands, 239 irreducible k-points): 26 s on 4 vCPUs (Intel Xeon).", "BoltzTraP2, band interpolation and search for valleys (8 atoms, 16 bands, 239 irreducible k-points): 15 s on 4 vCPUs (Intel Xeon).", "Together these used 3.3 vCPU-hours."]}}